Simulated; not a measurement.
{"formula": "NbWIr2", "space_group": "P4/mmm", "property": "orbital make-up of the electronic states", "method": {"name": "r²SCAN, with Löwdin's projections of the states", "program": "our DFT code", "known_error": "In our tests on 61 crystals, our DFT code and VASP agreed within 0.05 eV on a centre and 1 point on a share nine times in ten, but another choice of orbitals often changes a share by 10 to 60% of itself, and typically moves a centre by 0.1 eV, or by 0.3 for an early metal's d and 0.7 for a metal's p."}, "notes": ["Our DFT code projects the states on free atoms' orbitals, made orthogonal by Löwdin's method, and our own script averages over energy, so counts and shares are approximate.", "A shell's centre is the mean energy of the middle 80% of its filled states, over all its element's atoms, and its marks are the means around their 10% and 90% points. Its count includes its share of the bonds, so a formally empty shell has one too.", "Energies are from the Fermi level, and states are counted down to −12 eV, or −17 for Nb 4d and W 5d. A shell may have gaps between its marks, so its centre is a mean and needn't be a level. Weight in a distant band can pull a mark far out, and the centre too.", "Densities of states are of both spins, and are converged to about 5%, except beside narrow peaks and in dips. Those at the Fermi level are averaged over about 0.1 eV, so beside a steep edge they take in its tail.", "The rest of the states lies in shells that aren't named, such as most elements' outer s, or in no orbital, as between the atoms. Most metals' empty p shells aren't projected on, so their neighbours' counts and shares take in part of that weight.", "These states are calculated without spin–orbit coupling, which would split Ir 5d and W 5d."], "structure": {"cell": {"a": 3.968, "c": 3.896}, "sites": [["Nb", "1a", 0, 0, 0], ["W", "1c", 0.5, 0.5, 0], ["Ir", "2e", 0, 0.5, 0.5]], "relaxed_in": "r²SCAN", "starting_structure": "a calculated one from the Alexandria database"}, "values": {"filled_shells": {"Nb 4d": {"electrons_per_atom": 4.2, "centre_eV": -2.93, "lower_mark_eV": -5.9, "upper_mark_eV": -0.5}, "W 5d": {"electrons_per_atom": 4.9, "centre_eV": -2.85, "lower_mark_eV": -5.7, "upper_mark_eV": -0.5}, "Ir 5d": {"electrons_per_atom": 7.8, "centre_eV": -3.37, "lower_mark_eV": -5.6, "upper_mark_eV": -1.0}}, "states_at_the_fermi_level_per_eV_per_atom": 0.65, "mean_states_per_eV_per_atom_in_ranges_from_the_fermi_level": {"−1.5 to 0 eV": 1.01, "−0.3 to 0 eV": 0.8, "0 to 0.3 eV": 0.54, "0 to 1.5 eV": 0.53}, "shares_at_the_fermi_level_percent": {"W 5d": 34, "Ir 5d": 30, "Nb 4d": 24, "the rest": 12}, "states_at_the_fermi_level_per_eV_per_atom_of_its_element": {"Nb 4d": 0.63, "W 5d": 0.87, "Ir 5d": 0.39}}, "ground_state": {"method": "r²SCAN", "program": "our DFT code", "energy_above_hull_meV_per_atom": 56, "magnetic_order": "none"}, "notes_on_the_results": {"notes": ["Within 1.5 eV of the Fermi level the density of states, per eV and atom and averaged over about 0.1 eV, is highest (1.27) at −1.25 eV. Within 1.5 eV of the Fermi level it is lowest (0.37) at +0.70 eV."]}, "run_times": {"this_property": ["Our DFT code, r²SCAN single point with density of states (4 atoms, 9×9×9 k-mesh, 17×17×17 k-mesh for the density of states): 19 s on 4 vCPUs (AMD EPYC)."]}}